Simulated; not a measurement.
{"formula": "Ti3Ru2Sn3", "space_group": "P-62m", "property": "electric field gradients and quadrupole couplings", "method": {"name": "r²SCAN", "program": "dft", "known_error": "In our tests on 74 crystals, 83 quadrupole couplings of various elements lay typically 10% from the measured ones, and within 25% four times in five, though small ones can be far off."}, "notes": ["The gradients are for atoms at rest. Vzz is the tensor's principal value of largest size. A coupling is the size of eQVzz/h, for the isotope's tabulated quadrupole moment Q (Stone, IAEA, INDC(NDS)-0833, 2021).", "Spin–orbit coupling is left out, which can move the gradients at and beside Sn. In our tests it moved some heavy elements' by next to nothing, and Bi's in Bi₂Se₃ by over half.", "The remaining notes are on the crystal's structure and ground state.", "r²SCAN puts grey tin, the reference for Sn, about 0.1 eV per atom too far below white tin, the metal (against the real difference in Mehl et al., arXiv:2010.07168). So a metal's formation energy can be about 0.1 eV too high for each Sn atom, as our fit to measured intermetallics also finds, with a wide scatter. That changes its energy above the hull only where elemental Sn is a competing phase."], "caution": "Some of these results are doubtful; see the notes after them.", "values": {"sites": {"Ti": {"Vzz_1e21_V_per_m2": 5.22, "asymmetry": 0.35, "Vzz_axis": "at right angles to c", "isotope": "49Ti", "quadrupole_coupling_size_MHz": 31.2, "highest_NQR_line_MHz": 6.6}, "Ru": {"Vzz_1e21_V_per_m2": 2.4, "asymmetry": 0.0, "isotope": "101Ru", "quadrupole_coupling_size_MHz": 26.7, "highest_NQR_line_MHz": 8.02}, "Sn": {"Vzz_1e21_V_per_m2": -13.0, "asymmetry": 0.53}}}, "structure": {"cell": {"a": 7.291, "c": 3.082}, "sites": [["Ti", "3f", 0.4014, 0, 0], ["Ru", "2d", "1/3", "2/3", 0.5], ["Sn", "3g", 0.747, 0, 0.5]], "relaxed_in": "r²SCAN", "starting_structure": "a calculated one from the Alexandria database"}, "ground_state": {"method": "r²SCAN", "program": "dft", "energy_above_hull_meV_per_atom": 99, "magnetic_order": "none"}, "notes_on_the_results": {"notes": ["At Ru and Sn, a coarser mesh of k-points may change the gradient by up to a quarter, or by 0.04 × 10²¹ V/m² where it is small."]}, "run_times": {"this_property": ["r²SCAN single point with electric field gradients (8 atoms, 3,146 k-points): 30 s on 16 vCPUs (Intel Xeon).", "r²SCAN single point with electric field gradients (8 atoms, 1,701 k-points): 68 s on 4 vCPUs (Intel Xeon).", "Together these used 13 vCPU-minutes."]}}